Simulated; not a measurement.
{"formula": "ScMgHfAg", "space_group": "P4mm", "property": "plasma frequency and Fermi velocity", "method": {"name": "r²SCAN", "program": "The DFT code and BoltzTraP2 26.3.1", "known_error": "In our tests on 28 metals, its plasma frequencies missed the measured ones by 13% in the median and were mostly too high, most of all in the magnets Fe and FeSn, at 1.7 and 2.6 times the measured."}, "notes": ["BoltzTraP2 interpolated the bands from 576 irreducible k-points. The sums over the Fermi surface are at 300 K, without spin–orbit coupling. The plasma frequency is Drude's, unscreened. All electrons are taken to have one mean free path λ, which isn't calculated. Correlations that make electrons heavier are left out."], "values": {"plasma_frequency_eV": 3.97, "rms_fermi_velocity_1e5_m_per_s": 4.18, "resistivity_times_mean_free_path_1e-16_ohm_m2": 14.2, "lowest_plasma_frequency_eV": 3.0, "highest_plasma_frequency_eV": 4.38, "resistivity_times_mean_free_path_along_best_axis_1e-16_ohm_m2": 11.6, "resistivity_times_mean_free_path_along_worst_axis_1e-16_ohm_m2": 26.3}, "structure": {"cell": {"a": 3.136, "c": 8.474}, "sites": [["Sc", "1a", 0, 0, 0], ["Mg", "1a", 0, 0, 0.4632], ["Hf", "1b", 0.5, 0.5, 0.7408], ["Ag", "1b", 0.5, 0.5, 0.243]], "relaxed_in": "r²SCAN", "starting_structure": "a calculated one from the Alexandria database"}, "ground_state": {"method": "r²SCAN", "program": "dft", "energy_above_hull_meV_per_atom": 57, "magnetic_order": "none"}, "notes_on_the_results": {"notes": ["The plasma frequency is 4.38 eV in the ab plane and 3.00 along c, with a root mean square of 3.97. On their own k-mesh, these sums have 0.72 states per eV and atom at the Fermi level.", "The resistivity times λ is 11.6 × 10⁻¹⁶ Ω m² in the ab plane and 26.3 along c, with a harmonic mean of 14.2."]}, "run_times": {"this_property": ["r²SCAN single point with band energies, 5 runs (4 atoms, 588 k-points): from 10 s (bands at 234 k-points) to 34 s (bands at 576 k-points) on 4 vCPUs (AMD EPYC), summing to 1.7 min.", "BoltzTraP2, band interpolation and Boltzmann transport, 3 runs (4 atoms, 3 bands): from 5 s (98 irreducible k-points) to 5 s (576 irreducible k-points) on 4 vCPUs (Intel Xeon), summing to 15 s.", "Together these used 7.7 vCPU-minutes."]}}